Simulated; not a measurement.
{"title": "HCl breaking the last Si–Ge back bond of (*Ge)SiH₂F, on Ge(111), with one H on each top Ge atom", "sort": "cleavage of the last back bond", "process": "chemical etching, by neutral molecules or atoms in a vacuum, with no ions, light or solvent", "equation": "(*Ge)SiH₂F + HCl(g) → *GeH + SiH₂ClF(g)", "notation": "A star marks an atom that is bound to the rest of the solid, a dot a dangling bond, and (g) one molecule or atom in the gas.", "surface": "Ge(111), with one H on each top Ge atom. In place of one H, a further Si atom with H, H and F was bound to the surface.", "molecules": ["HCl, hydrogen chloride"], "series": [{"series": "A molecule breaks one of a surface atom's bonds (the proton's relay: none; the surface: Ge(111), with one H on each top Ge atom; the site: 1; the bond: to *Ge (a back bond); the atom's end groups: H₂F; the atom's bonds to the solid: 1; the added atom: Si)", "what_changes": "the etchant", "here": "HCl"}, {"series": "A molecule breaks one of a surface atom's bonds (the etchant: HCl; the proton's relay: none; the surface: Ge(111), with one H on each top Ge atom; the site: 1; the bond: to *Ge (a back bond); the atom's bonds to the solid: 1; the added atom: Si)", "what_changes": "the atom's end groups", "here": "H₂F"}], "method": {"slab": "The slab was cut from the bulk crystal, with 3 bilayers and an H-capped back. The lowest bilayer and its H are held. For this record DFT relaxed all but the 27 held atoms of the slab's 75 (Ge₅₄SiH₁₉F), in a periodic cell of 12.00 by 12.00 Å at 120° (1.25 nm²) that is 27.5 Å high. The cell's sides and the held atoms' places were set beforehand, with our DFT code, another plane-wave PAW code.", "dft": "Plane-wave PAW DFT in VASP 6.6.1, with a cutoff of 500 eV, a 2×2 mesh of k-points shifted from Γ by 0.5 and 0.5 of a step, Gaussian smearing of 0.01 eV and a dipole correction. Each gas is one molecule in a box, at the same cutoff. The PAW datasets are VASP's Cl_h, F_GW_new, Ge_GW, Ge_d, H_GW and Si, whose projectors are applied in real space on slabs. Of an element's two, the one with the d shell as valence is for its atoms in the bonds that the search named, those that leave, those bound to N, O or F before the step, and a gas's. Structures were converged on r²SCAN+rVV10's own forces, to 0.045 eV/Å unless a doubt says otherwise, by our optimiser, in which a learned potential only chooses the next point. Each energy is then a single point from a fresh start, with its total moment held at a whole number. Where a closed shell on a slab had orbitals that polarise easily, or a narrow gap, a start with opposed moments was tried too, and a triplet if that won, if the gap was narrow or, in r²SCAN+rVV10, if one atom had filled and empty levels close together. A molecule with a small gap was tried at other total moments. Other methods began from r²SCAN+rVV10's moments, and on a slab kept an open shell's total. The lowest state is given, and that search can miss a lower one. The values in HSE06-D3(BJ), rev-vdW-DF2 and RPBE are such single points on r²SCAN+rVV10's structures, and not those methods' own minima or saddles. RPBE has no dispersion term, so can put a state that dispersion binds, as it does a large adsorbed molecule, far too high. Short launches in RPBE start each run, seed its spins, and print the charges of r²SCAN+rVV10's orbitals, which they then hold still. Their energies and forces, of which VASP can warn, aren't used. HSE06's exact exchange is on VASP's coarser grid (PRECFOCK = Fast), which by an estimate puts about 1% of such cases off by 0.02 to 0.05 eV, or over 10% of a small value.", "search": "Paths were searched with the potential PET-MAD (PET-MAD-S 1.6, learned from r²SCAN without spin), with D3(BJ) added. From 1 choice of reacting atoms it relaxed 98 poses with the bonds half made, tried to climb from 4 of them to saddles, and drove the bonds from 10 other starts, and found 14 paths, repeats included. 3 of the lowest paths were then tried in DFT. The record gives one that runs downhill from the gas if there is one, and otherwise the lowest, preferring those without side reactions. Each saddle has a negative curvature in DFT, and was followed down on both sides. A lower path, or another reaction altogether, may exist. Any barrier between the gas and the path's start wasn't searched for in DFT. Beside those counts, a second search from 23 new starts, with another learned potential, offered DFT one further path. The path that is given came from it. The lowest product was also sought by a second search, from new starts.", "clusters": "A value “on a cluster” is the slab's in HSE06-D3(BJ), plus the named method's less HSE06-D3(BJ)'s on H12ClFGe4Si, which is cut from each structure around the reacting atoms, with H on its 9 cut bonds. A gas is its own cluster. Those runs are PySCF's, all-electron and scalar-relativistic (X2C), with density fitting and no counterpoise correction. The functionals are in x2c-TZVPPall with added diffuse functions, and the VV10 and rVV10 terms are evaluated on densities that were converged without them. CCSD(T) is on restricted Hartree–Fock orbitals in x2c-TZVPPall, with a frozen core, and without the empty natural orbitals that MP2 and HSE06 hardly fill. MP2 adds those orbitals and the step to x2c-QZVPPall with diffuse functions, without extrapolating. Whatever the cluster leaves out, such as most of a molecule's binding by dispersion, stays the hybrid's. As a test of the cut, the change from r²SCAN+rVV10 to HSE06-D3(BJ) in the barrier differs by 0.03 eV between cluster and slab, or 2% of that value. In six steps of deposition, ωB97M-V's values on a cluster lay a mean 0.07 eV (6%) from its values on the whole slab in our DFT code, mostly binding more, and 0.19 eV (25%) for one adsorption.", "zero_point_terms": "They are harmonic, from the vibrations of 10 atoms at and around the reacting bonds, with all the others held. DFT's are from central differences of 0.03 Å, which soften the turning of an X–H, so that a free H₂'s or HF's reads up to about 200i cm⁻¹. "}, "known_errors": ["Where 17 saddles from the same search were set against experiments, mostly for small molecules on silicon and metals, r²SCAN+rVV10's energy from the gas was off by 0.38 eV on average (70% of their mean size), and too low in 16. Against seven measured activation energies of eliminations from silanes, halodisilanes and germanes in the gas, r²SCAN+rVV10 with zero-point terms was off by 0.18 eV on average (8%), and missed our mark on the changes between like reactions (0.28 eV off, or about 100% of their mean size). On those molecules ωB97M-V (7%) and CCSD(T) (5%) met our marks. The highest step of one atom's removal didn't predict the measured activation energies of eight whole etches of Si and SiO₂, and missed our mark. Three of those, all by halogens or their atoms, had a stage for which no path to a stable product was found, and the other five were off by 0.8 eV on average (about 80%). These checks, and any counts of repeated searches, are from calculations in our DFT code, another code. The quickest 26 of 28 steps that were searched afresh in both codes had the same sort of outcome, though in one a search found only a part of the path. Their r²SCAN+rVV10 barriers and other energies differed by a mean 0.018 eV (under 2%), and by at most 0.05 eV but for two reaction energies (0.13 and 0.28 eV), whose searches probably found different products. The other 2 weren't compared.", "In a random 44 steps with a whole barrier, a harder search from another seed moved that by a mean 0.04 eV (3%), and lowered no highest saddle by over 0.05 eV, but in two it found only a barrier 0.3 or 0.5 eV (5 or 48%) higher. Of eight with a partial or stray path, it lowered one by 1.05 eV (75% of those barriers' mean). Of 11 with no barrier, it gave a saddle in one. ", "Energies are electronic ones, extrapolated to no smearing, with no zero-point, thermal or entropy terms and no spin–orbit coupling. They hold for this slab and coverage, and the slab's size wasn't varied for this case."], "reacting_bonds": {"mechanism_searched": "The reacting Si atom gains Cl, and the Ge atom from which it parts gains H.", "site_and_mechanism": "directly", "bonds_to_form": ["Si72–Cl76", "Ge46–H77"], "bonds_to_break": ["Cl76–H77", "Si72–Ge46"]}, "outcome": "One saddle was found on the path.", "values": [{"quantity": "barrier", "definition": "The energy of the saddle less that of the adsorbed complex. The path itself starts 0.06 eV above the latter, and no barrier between those two was calculated.", "eV": {"r²SCAN+rVV10": 1.11, "CCSD(T) on a cluster": 1.51, "HSE06-D3(BJ)": 1.25, "rev-vdW-DF2": 1.06, "RPBE": 1.35, "ωB97M-V on a cluster": 1.41}, "agreement": "The slab's 3 methods with dispersion span 0.19 eV, or 17% of r²SCAN+rVV10's value.", "zero_point_term_to_add_eV": {"r²SCAN+rVV10": -0.04}}, {"quantity": "saddle's energy from the gas", "definition": "The energy of the saddle less that of the reactants apart. It's negative where the saddle lies below the gas's level.", "eV": {"r²SCAN+rVV10": 0.89, "CCSD(T) on a cluster": 1.29, "HSE06-D3(BJ)": 1.0, "rev-vdW-DF2": 0.85, "RPBE": 1.39, "ωB97M-V on a cluster": 1.18}, "agreement": "The slab's 3 methods with dispersion agree on the sign, and span 0.15 eV, or 17% of r²SCAN+rVV10's value. RPBE, without dispersion, has the same sign as r²SCAN+rVV10.", "zero_point_term_to_add_eV": {"r²SCAN+rVV10": -0.01}}, {"quantity": "reverse barrier", "definition": "The energy of the saddle less that of the path's end.", "eV": {"r²SCAN+rVV10": 1.77, "CCSD(T) on a cluster": 2.13, "HSE06-D3(BJ)": 1.78, "rev-vdW-DF2": 1.64, "RPBE": 2.08, "ωB97M-V on a cluster": 2.07}, "agreement": "The slab's 3 methods with dispersion span 0.14 eV, or 8% of r²SCAN+rVV10's value.", "zero_point_term_to_add_eV": {"r²SCAN+rVV10": -0.07}}, {"quantity": "largest rise", "definition": "Each method's own largest rise from one state to a later one, between the reactants and the products, among the states that it calculated. In r²SCAN+rVV10 it's from the adsorbed complex to the saddle.", "eV": {"r²SCAN+rVV10": 1.11, "CCSD(T) on a cluster": 1.51, "HSE06-D3(BJ)": 1.25, "rev-vdW-DF2": 1.06, "RPBE": 1.39, "ωB97M-V on a cluster": 1.41}, "agreement": "The slab's 3 methods with dispersion span 0.19 eV, or 17% of r²SCAN+rVV10's value.", "zero_point_term_to_add_eV": {"r²SCAN+rVV10": -0.04}}, {"quantity": "adsorption energy", "definition": "The energy of the adsorbed complex less that of the reactants apart. It's negative where the gas binds, before it reacts. Only places near the reacting sites were searched.", "eV": {"r²SCAN+rVV10": -0.22, "CCSD(T) on a cluster": -0.23, "HSE06-D3(BJ)": -0.25, "rev-vdW-DF2": -0.21, "RPBE": 0.04, "ωB97M-V on a cluster": -0.23}, "agreement": "The slab's 3 methods with dispersion agree on the sign, and span 0.04 eV, or 18% of r²SCAN+rVV10's value. RPBE, without dispersion, has the opposite sign to r²SCAN+rVV10.", "zero_point_term_to_add_eV": {"r²SCAN+rVV10": 0.03}}, {"quantity": "reaction energy", "definition": "The energy of the products apart less that of the reactants apart. It's negative where the step releases energy. The surface after was relaxed from this path's end, and may not be in its lowest form.", "eV": {"r²SCAN+rVV10": -0.69, "CCSD(T) on a cluster": -0.62, "HSE06-D3(BJ)": -0.51, "rev-vdW-DF2": -0.58, "RPBE": -0.78, "ωB97M-V on a cluster": -0.65}, "agreement": "The slab's 3 methods with dispersion agree on the sign, and span 0.18 eV, or 26% of r²SCAN+rVV10's value. RPBE, without dispersion, has the same sign as r²SCAN+rVV10.", "zero_point_term_to_add_eV": {"r²SCAN+rVV10": 0.05}}, {"quantity": "reaction energy before anything leaves", "definition": "The energy of the path's end less that of the reactants apart.", "eV": {"r²SCAN+rVV10": -0.88, "CCSD(T) on a cluster": -0.85, "HSE06-D3(BJ)": -0.78, "rev-vdW-DF2": -0.78, "RPBE": -0.69, "ωB97M-V on a cluster": -0.89}, "agreement": "The slab's 3 methods with dispersion agree on the sign, and span 0.10 eV, or 11% of r²SCAN+rVV10's value. RPBE, without dispersion, has the same sign as r²SCAN+rVV10.", "zero_point_term_to_add_eV": {"r²SCAN+rVV10": 0.06}}, {"quantity": "desorption energy of what leaves", "definition": "The energy of the products apart less that of the path's end. It includes the surface's relaxation afterwards, and no barrier to it was searched for.", "eV": {"r²SCAN+rVV10": 0.19, "CCSD(T) on a cluster": 0.22, "HSE06-D3(BJ)": 0.27, "rev-vdW-DF2": 0.2, "RPBE": -0.09, "ωB97M-V on a cluster": 0.24}, "agreement": "The slab's 3 methods with dispersion agree on the sign, and span 0.08 eV, or 42% of r²SCAN+rVV10's value. RPBE, without dispersion, has the opposite sign to r²SCAN+rVV10.", "zero_point_term_to_add_eV": {"r²SCAN+rVV10": -0.01}}], "rate_constants": {"about": "log₁₀ of rates in s⁻¹ over one saddle at one site, by harmonic transition-state theory. Each takes its method's energies, and r²SCAN+rVV10's quantum vibrations of the atoms that the zero-point terms cover, with those under 50 cm⁻¹ raised to that. The spread is that of the methods with dispersion. It isn't the whole error, since tunnelling, other paths, anharmonic motion and the other atoms' entropy are left out. None is given where a barrier is too low for the theory, or from a molecule that the method binds by under 3kT. They haven't been checked against measurements, and aren't rates of growth or etching.", "tables": [{"of": "From the gas over the saddle. It's for a free site and an ideal gas at 1 Torr, and holds while adsorbed molecules mostly desorb again. None is given where they would mostly fill the site.", "rates": [{"celsius": 25, "log10_per_second": {"r²SCAN+rVV10": -12.6, "CCSD(T) on a cluster": -19.3, "HSE06-D3(BJ)": -14.4, "rev-vdW-DF2": -12.0, "RPBE": -21.0, "ωB97M-V on a cluster": -17.5}, "spread_in_decades": 7.3}, {"celsius": 250, "log10_per_second": {"r²SCAN+rVV10": -6.2, "CCSD(T) on a cluster": -10.1, "HSE06-D3(BJ)": -7.3, "rev-vdW-DF2": -5.9, "RPBE": -11.0, "ωB97M-V on a cluster": -9.0}, "spread_in_decades": 4.2}, {"celsius": 600, "log10_per_second": {"r²SCAN+rVV10": -2.7, "CCSD(T) on a cluster": -5.0, "HSE06-D3(BJ)": -3.3, "rev-vdW-DF2": -2.5, "RPBE": -5.6, "ωB97M-V on a cluster": -4.4}, "spread_in_decades": 2.5}]}, {"of": "From the adsorbed complex over the saddle. The molecule can desorb instead, so this doesn't rank gases by how readily they react.", "rates": [{"celsius": 25, "log10_per_second": {"r²SCAN+rVV10": -6.6, "CCSD(T) on a cluster": -13.5, "HSE06-D3(BJ)": -9.0, "rev-vdW-DF2": -5.8, "RPBE": null, "ωB97M-V on a cluster": -11.7}, "spread_in_decades": 7.7}, {"celsius": 250, "log10_per_second": {"r²SCAN+rVV10": 1.0, "CCSD(T) on a cluster": -2.9, "HSE06-D3(BJ)": -0.3, "rev-vdW-DF2": 1.4, "RPBE": null, "ωB97M-V on a cluster": -1.9}, "spread_in_decades": 4.3}]}, {"of": "Backwards from the path's end over the saddle. The molecule can desorb instead, so this doesn't rank gases by how readily they react.", "rates": [{"celsius": 25, "log10_per_second": {"r²SCAN+rVV10": -16.7, "CCSD(T) on a cluster": -23.0, "HSE06-D3(BJ)": -16.9, "rev-vdW-DF2": -14.5, "RPBE": null, "ωB97M-V on a cluster": -21.9}, "spread_in_decades": 8.5}, {"celsius": 250, "log10_per_second": {"r²SCAN+rVV10": -4.3, "CCSD(T) on a cluster": -7.9, "HSE06-D3(BJ)": -4.4, "rev-vdW-DF2": -3.1, "RPBE": null, "ωB97M-V on a cluster": -7.3}, "spread_in_decades": 4.8}, {"celsius": 600, "log10_per_second": {"r²SCAN+rVV10": null, "CCSD(T) on a cluster": null, "HSE06-D3(BJ)": 2.2, "rev-vdW-DF2": null, "RPBE": null, "ωB97M-V on a cluster": 0.6}}]}]}, "notes": ["A separate search over sites and conformers found no product of this equation alone that lies more than 0.05 eV below this path's."], "states": {"about": "All of these are r²SCAN+rVV10's, unless a key names another method. An atom's number is its place in the cell, and a bonded neighbour is any atom within about 1.3 times the sum of the covalent radii, which at a saddle can be a mere contact. Energies count from the surface before the step, with any arriving gas far away. An imaginary wavenumber is from DFT's curvature along a direction that the optimiser's model gave, so its size is roughly a lower limit. Stiff vibrations are the harmonic ones above 1300 cm⁻¹, of the atoms around the reacting bonds alone. A slab's gap and edges are those of the whole thin slab at its k-points, surface states and underside included, so they aren't the material's own. Those points omit Γ, so they can overstate even the slab's gap, and serve only to compare states. Where a molecule has no bound empty level, its LUMO is a state of its box. The dipole is the whole cell's, and is positive where its positive end is on top. Bader's charges are left out where their basins were doubtful, and on a slab with covalent bonds between like atoms, where their signs can mislead. Hirshfeld's are on another scale, and are usually several times smaller. ", "in_order": [{"state": "the surface before the step", "is": "a minimum", "lengths_Å": {"Si72–Ge46": 2.37}, "stiff_vibrations_per_cm": [2204, 2217], "bonded_neighbours_Å": {"Ge46": "Si72 2.37, Ge39 2.44, Ge40 2.44, Ge37 2.45", "Si72": "H73 1.48, H74 1.48, F75 1.61, Ge46 2.37"}, "hirshfeld_charges_e": {"Ge46": -0.01, "Si72": 0.33}, "gap_eV": {"r²SCAN+rVV10": 1.48, "HSE06-D3(BJ)": 1.82}, "band_edges_from_the_vacuum_eV": {"r²SCAN+rVV10": {"highest_filled": -4.78, "lowest_empty": -3.3}, "HSE06-D3(BJ)": {"highest_filled": -4.96, "lowest_empty": -3.14}}, "dipole_e_Å": -0.07}, {"state": "the arriving gas", "is": "a molecule of HCl", "lengths_Å": {"Cl76–H77": 1.28}, "stiff_vibrations_per_cm": [2979], "bonded_neighbours_Å": {"Cl76": "H77 1.28", "H77": "Cl76 1.28"}, "hirshfeld_charges_e": {"Cl76": -0.11, "H77": 0.11}, "homo_lumo_gap_eV": {"r²SCAN+rVV10": 7.79, "HSE06-D3(BJ)": 8.3}}, {"state": "the adsorbed complex", "is": "a minimum off the path, the lowest that was found with the gas whole, which may lie at another site", "energy_eV": -0.22, "lengths_Å": {"Cl76–H77": 1.29, "H77–F75": 1.97, "Cl76–F75": 3.25}, "stiff_vibrations_per_cm": [2208, 2223, 2877], "bonded_neighbours_Å": {"F75": "Si72 1.62", "Cl76": "H77 1.29", "H77": "Cl76 1.29"}, "hirshfeld_charges_e": {"F75": -0.17, "Cl76": -0.1, "H77": 0.08}, "gap_eV": {"r²SCAN+rVV10": 1.48, "HSE06-D3(BJ)": 1.81}, "dipole_e_Å": -0.15}, {"state": "the path's start", "is": "a minimum", "energy_eV": -0.15, "lengths_Å": {"Si72–Cl76": 4.0, "Ge46–H77": 4.66, "Cl76–H77": 1.29, "Si72–Ge46": 2.38}}, {"state": "the saddle", "is": "a saddle", "energy_eV": 0.89, "lengths_Å": {"Si72–Cl76": 2.6, "Ge46–H77": 1.86, "Cl76–H77": 1.74, "Si72–Ge46": 2.69}, "angles_deg": {"H77–Cl76–Si72": 40, "Ge46–Si72–Cl76": 85, "Cl76–H77–Ge46": 163, "Si72–Ge46–H77": 39}, "imaginary_wavenumber_per_cm": 643, "stiff_vibrations_per_cm": [1392, 2279, 2317], "bonded_neighbours_Å": {"Ge46": "H77 1.86, Ge39 2.45, Ge37 2.45, Ge40 2.45, Si72 2.69", "Si72": "H74 1.47, H73 1.47, H77 1.69, F75 1.63, Cl76 2.60, Ge46 2.69", "Cl76": "Si72 2.60", "H77": "Si72 1.69, Ge46 1.86"}, "hirshfeld_charges_e": {"Ge46": 0.05, "Si72": 0.35, "Cl76": -0.18, "H77": -0.02}, "gap_eV": {"r²SCAN+rVV10": 1.49, "HSE06-D3(BJ)": 1.82}, "dipole_e_Å": -0.27}, {"state": "the path's end", "is": "a minimum", "energy_eV": -0.88, "lengths_Å": {"Si72–Cl76": 2.04, "Ge46–H77": 1.54, "Cl76–H77": 3.2, "Si72–Ge46": 4.41}, "stiff_vibrations_per_cm": [2051, 2267, 2281], "bonded_neighbours_Å": {"Ge46": "H77 1.54, Ge40 2.44, Ge39 2.44, Ge37 2.44", "Si72": "H73 1.47, H74 1.47, F75 1.59, Cl76 2.04", "Cl76": "Si72 2.04", "H77": "Ge46 1.54"}, "hirshfeld_charges_e": {"Ge46": 0.05, "Si72": 0.43, "Cl76": -0.08, "H77": -0.07}, "gap_eV": {"r²SCAN+rVV10": 1.49, "HSE06-D3(BJ)": 1.82}, "dipole_e_Å": 0.18}, {"state": "the surface after the step", "is": "a minimum", "lengths_Å": {"Ge46–H77": 1.54}, "stiff_vibrations_per_cm": [2036], "bonded_neighbours_Å": {"Ge46": "H77 1.54, Ge39 2.44, Ge40 2.44, Ge37 2.44", "H77": "Ge46 1.54"}, "hirshfeld_charges_e": {"Ge46": 0.05, "H77": -0.06}, "gap_eV": {"r²SCAN+rVV10": 1.49, "HSE06-D3(BJ)": 1.82}, "band_edges_from_the_vacuum_eV": {"r²SCAN+rVV10": {"highest_filled": -4.69, "lowest_empty": -3.21}, "HSE06-D3(BJ)": {"highest_filled": -4.88, "lowest_empty": -3.06}}, "dipole_e_Å": 0.0}, {"state": "the leaving gas", "is": "a molecule of SiH₂ClF", "lengths_Å": {"Si72–Cl76": 2.03}, "stiff_vibrations_per_cm": [2272, 2285], "bonded_neighbours_Å": {"Si72": "H73 1.47, H74 1.47, F75 1.59, Cl76 2.03", "Cl76": "Si72 2.03"}, "hirshfeld_charges_e": {"Si72": 0.44, "Cl76": -0.11}, "homo_lumo_gap_eV": {"r²SCAN+rVV10": 7.66, "HSE06-D3(BJ)": 8.27}}]}, "structures": {"about": "Positions in Å of the reacting groups and the atoms that hold them, with the vacuum along +z. The minima and saddles are r²SCAN+rVV10's. The slab is periodic in its plane, so two bonded atoms may be printed a cell apart.", "the path's start": "Ge37 2.01 8.08 14.06; Ge39 4.00 4.62 14.06; Ge40 6.00 8.09 14.06; Ge46 4.01 6.93 14.87; Si72 3.98 6.86 17.24; H73 5.22 6.27 17.78; H74 3.74 8.20 17.84; F75 2.75 5.91 17.67; Cl76 7.21 8.76 18.64; H77 7.58 8.02 17.65", "the saddle": "Ge37 1.97 8.09 14.08; Ge39 4.00 4.57 14.09; Ge40 6.04 8.10 14.09; Ge46 4.01 6.92 14.79; Si72 3.46 6.59 17.39; H73 4.17 5.51 18.08; H74 2.87 7.75 18.08; F75 2.14 5.83 16.83; Cl76 5.68 7.88 17.78; H77 4.68 7.31 16.47", "the path's end": "Ge37 2.00 8.09 14.07; Ge39 4.00 4.62 14.04; Ge40 6.00 8.09 14.05; Ge46 4.01 6.93 14.82; Si72 3.17 7.64 19.10; H73 3.74 6.30 18.86; H74 2.72 7.83 20.49; F75 1.93 7.85 18.13; Cl76 4.58 9.04 18.67; H77 4.03 6.90 16.36"}, "run_times": ["relaxations with the learned potential PET-MAD and D3(BJ) (75 atoms): 46 s on 8 vCPUs (Intel Xeon).", "search for the step's paths with the learned potential PET-MAD and D3(BJ) (77 atoms): 1,109 s on 16 vCPUs (AMD EPYC).", "starts for a second search with the learned potential PET-MAD and D3(BJ) (77 atoms): 210 s on 8 vCPUs (AMD EPYC).", "searches for saddles and their ends with a learned potential, and not DFT (77 atoms): 45 s on one shared H100.", "single points on a second search's paths with the learned potential PET-MAD and D3(BJ) (77 atoms): 42 s on 4 vCPUs (AMD EPYC).", "search for the lowest product with the learned potential PET-MAD and D3(BJ) (77 atoms): 99 s on 16 vCPUs (AMD EPYC).", "first guesses at the step's saddles with the learned potential PET-MAD and D3(BJ) (77 atoms): 252 s on 16 vCPUs (AMD EPYC).", "relaxations with a learned potential, and not DFT (72 atoms): 19 s on one shared H100.", "checks of the proposed structures with the learned potential PET-MAD and D3(BJ) (77 atoms): 40 s on 8 vCPUs (Intel Xeon).", "single points of a molecule or a capped cluster in HSE06-D3(BJ), ωB97M-V, r²SCAN+rVV10, in a triple-zeta basis, in PySCF, 7 runs (2 to 19 atoms): 6 to 248 s each on 8 vCPUs (AMD EPYC, Intel Xeon).", "CCSD(T) of a molecule or a capped cluster in a triple-zeta basis, with MP2 in a quadruple-zeta one, in PySCF, 5 runs (14 to 19 atoms): 363 to 2,403 s each on 16 vCPUs (AMD EPYC, Intel Xeon).", "CCSD(T) of a molecule or a capped cluster in a triple-zeta basis, with MP2 in a quadruple-zeta one, in PySCF, 2 runs (2 to 5 atoms): 8 to 19 s each on 8 vCPUs (AMD EPYC, Intel Xeon)."]}